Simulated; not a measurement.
{"formula": "BaTa2N4", "space_group": "Cc", "property": "refractive index and optical absorption", "method": {"name": "r²SCAN by independent particles, moved to HSE06's gap, without excitons, local fields, phonons or spin–orbit coupling", "program": "dft", "known_error": "In our tests on 54 crystals with direct gaps over 1.2 eV, it missed the refractive index measured below the gap by 3% on average, while Abbe numbers were about a quarter too high, and absorption near the edge was often only half the measured."}, "notes": ["The onsets share the error of HSE06's gap. In our tests on 150 semiconductors to which it gave 1 to 4 eV, HSE06 missed the measured gap by 0.3 eV on average, and was up to about 1 eV too narrow in ionic ones.", "The remaining notes are on the crystal's structure and ground state.", "The gap in r²SCAN is typically 20 to 30% too narrow, by our tests."], "caution": "The crystal's structure or ground state is in some doubt; see the notes after the results.", "values": {"refractive_index_at_long_wavelengths": 2.28, "electronic_permittivity": 5.18, "refractive_index_at_589_nm": 2.38, "refractive_index_at_589_nm_by_polarisation": {"at 17° from a": 2.31, "along b": 2.4, "at 59° from c": 2.43}, "birefringence_at_long_wavelengths": 0.102, "birefringence_at_589_nm": 0.11, "abbe_number": 16, "onset_of_direct_absorption_at_1_per_μm_eV": 3.8, "onset_above_band_gap_eV": 0.17, "onset_of_direct_absorption_at_10_per_μm_eV": 4.0, "direct_absorption_at_589_nm_per_μm": 0, "efficiency_of_an_ideal_solar_cell_0.5_μm_thick_by_direct_absorption_percent": 0.3}, "structure": {"cell": {"a": 8.543, "b": 13.991, "c": 6.14, "beta": 132.33}, "sites": [["Ba", "4a", 0, 0.1111, 0], ["Ta", "4a", 0.0827, 0.4337, 0.7185], ["Ta", "4a", 0.266, 0.2245, 0.7566], ["N", "4a", 0.0222, 0.2399, 0.3421], ["N", "4a", 0.1903, 0.4821, 0.5446], ["N", "4a", 0.2236, 0.3175, 0.9411], ["N", "4a", 0.2824, 0.0967, 0.9079]], "relaxed_in": "r²SCAN", "starting_structure": "a calculated one from the Alexandria database"}, "ground_state": {"method": "r²SCAN", "program": "dft", "energy_above_hull_meV_per_atom": 34, "magnetic_order": "none"}, "notes_on_the_results": {"notes": ["Every transition is moved up by 0.70 eV, which makes the least direct gap 3.71 eV, as in HSE06. The band gap in HSE06 is 3.63 eV, and without phonons nothing is absorbed between the two.", "The transition across r²SCAN's least direct gap, at Γ, is forbidden or nearly so: its Kane energy 2|p|²/m is under 0.01 eV. The first transition at that point whose mean Kane energy is 1 eV or more lies 1.53 eV higher.", "Some polarisation reaches 1 per μm at 3.77 eV, and at 3.91 eV all of them do, a spread of 0.14 eV. The first polarisation lies along b and the last at 65° from a, 90° apart.", "Up to 11 eV, the mean ε₂, smoothed, has peaks of 5.9 at 5.4 eV and 6.6 at 7.6 eV.", "The remaining notes are on the crystal's structure and ground state.", "The crystal lies 34 meV per atom above another structure of this formula, one from the Materials Project in space group Pa-3."]}, "run_times": {"this_property": ["HSE06 single point with band energies (14 atoms, 32 k-points, bands at 4 k-points): 59 s on 16 vCPUs (Intel Xeon).", "r²SCAN single point with independent-particle optics, 2 runs (14 atoms, 60 k-points): 30 s (1 k-point for the optics, 56 empty bands) and 9.1 min (83 empty bands) on 4 vCPUs (AMD EPYC).", "Together these used 54 vCPU-minutes."]}}